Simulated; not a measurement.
{"formula": "Co2NbTe3", "space_group": "P2_1/m", "property": "relaxed structure and formation energy", "method": {"name": "r²SCAN+rVV10", "program": "dft", "known_error": "On layered crystals in our tests, it missed measured formation enthalpies by 0.08 eV per atom and volumes by 1.9% on average. Its competing phases and elements may have used any of our builds. Put on one zero, their energies agreed within 0.13 meV per atom in nine of ten, but about one magnetic run in fifty ended in another state."}, "notes": ["A learned potential took the relaxation's first steps, and DFT finished it. No distortion of lower symmetry was looked for, except any that an order of spins or orbitals brings, so the crystal may be unstable against one.", "The values with spin–orbit coupling rest on a further run, with no atom moved and the spins started along c. All the others leave it out.", "The hull is built from a list of measured and predicted phases of these elements, in the same method. Most of those were relaxed by a learned potential and then loosely by DFT, which in a few left the potential's cell as it was.", "In our tests the cohesive energies of 22 transition metals missed by 0.4 eV per atom on average, and a compound carries its elements' errors in proportion.", "The states at the Fermi level are averaged over about 0.1 eV.", "A label such as Co1 counts that element's sites, in the structure's order.", "The formation energy is relative to ferromagnetic fcc Co (lower in r²SCAN+rVV10 than its usual form), bcc Nb and trigonal Te.", "Our list of phases has no other structure of this formula, so none was compared.", "r²SCAN+rVV10 can give a metal moments that are too large, or that the real one lacks, and can choose the wrong order.", "r²SCAN puts the magnetic metals Cr, Fe and Co too low in energy beside many of their compounds, so this crystal's energy above the hull may be too high."], "caution": "Some of these results are doubtful; see the notes after them.", "structure": {"cell": {"a": 7.565, "b": 3.751, "c": 10.252, "beta": 108.47}, "sites": [["Co", "2e", 0.0297, 0.25, 0.4285], ["Co", "2e", 0.587, 0.25, 0.0819], ["Nb", "2e", 0.2043, 0.25, 0.6988], ["Te", "2e", 0.5806, 0.25, 0.8301], ["Te", "2e", 0.7311, 0.25, 0.5016], ["Te", "2e", 0.9468, 0.25, 0.1653]], "relaxed_in": "r²SCAN+rVV10", "before_relaxation": {"source": "a calculated one from the Alexandria database", "space_group": "P2_1/m", "cell": {"a": 7.814, "b": 3.746, "c": 10.616, "beta": 110.62}, "sites": [["Co", "2e", 0.0309, 0.25, 0.4321], ["Co", "2e", 0.5879, 0.25, 0.084], ["Nb", "2e", 0.2055, 0.25, 0.6956], ["Te", "2e", 0.5772, 0.25, 0.8408], ["Te", "2e", 0.7326, 0.25, 0.4985], ["Te", "2e", 0.9405, 0.25, 0.1734]]}}, "values": {"formation_energy_eV_per_atom": -0.287, "energy_above_hull_meV_per_atom": 62, "cohesive_energy_eV_per_atom": 4.33, "band_gap_eV": 0.0, "states_at_fermi_level_per_eV_per_atom": 0.27, "unenhanced_sommerfeld_coefficient_mJ_per_K2_per_mol_of_atoms": 0.64, "density_g_per_cm3": 7.14, "volume_Å3_per_atom": 22.99, "magnetic_order": "antiferromagnetic", "kind_of_order_is_decided_in_this_method": false, "net_moment_μB_per_formula_unit": 0.0, "formation_energy_with_spin_orbit_eV_per_atom": -0.28, "band_gap_with_spin_orbit_eV": 0.0, "states_at_fermi_level_with_spin_orbit_per_eV_per_atom": 0.27, "dimensions_of_bonding": 2, "is_polar": false, "nearest_neighbours_Å": {"Co–Co": 2.51, "Co–Te": 2.55, "Co–Nb": 2.63}, "neighbours": {"Co1": "2 Co at 2.51 Å, 4 Te (2 at 2.55, 1 at 2.57 and 1 at 2.60 Å) and 3 Nb (2 at 2.63 and 1 at 2.67 Å) [CoTe₄ tetrahedron, angles 95 to 122°]", "Co2": "4 Te (1 at 2.57 and 3 at 2.58 Å), 2 Co at 2.58 Å and 2 Nb at 2.97 Å [CoTe₄ tetrahedron, angles 91 to 120°]", "Nb": "5 Co (2 at 2.63, 1 at 2.67 and 2 at 2.97 Å) and 5 Te (1 at 2.74, 2 at 2.79 and 2 at 2.93 Å) [1 more Te at 3.51 Å]", "Te1": "3 Co (1 at 2.57 and 2 at 2.58 Å) and 1 Nb at 2.74 Å", "Te2": "3 Co (2 at 2.55 and 1 at 2.60 Å) and 2 Nb at 2.93 Å", "Te3": "2 Co at 2.57 and 2.58 Å and 2 Nb at 2.79 Å"}, "shortest_distances_of_other_pairs_Å": {"Nb–Nb": 3.75}, "lowest_mixture_of_other_formulas": [{"formula": "CoNbTe2", "space_group": "P3m1", "share_of_atoms": 0.667, "formation_energy_eV_per_atom": -0.451, "structure_is_by_analogy": true}, {"formula": "CoTe2", "space_group": "Pnnm", "share_of_atoms": 0.25, "formation_energy_eV_per_atom": -0.192, "structure_is_from": "the Materials Project"}, {"formula": "Co", "share_of_atoms": 0.083}], "energy_above_that_mixture_meV_per_atom": 62}, "notes_on_the_results": {"notes": ["Through its 4 Te, Co1 shares edges with 2 Co and 3 Nb, and corners with 3 Co (Co–Te–Co 95 to 103°) and 2 Nb. Through its 4 Te, Co2 shares edges with 2 Co and 2 Nb, and corners with 3 Co (Co–Te–Co 93 to 103°) and 1 Nb. Through its 5 Te, Nb shares edges with 5 Co and 2 Nb, and corners with 3 Co.", "The strongest bonds, judged by their lengths, form layers, and the shortest contact between those is Te–Te at 3.88 Å.", "The CoNbTe₂ in the mixture lies 77 meV per atom below a measured form, which is in space group P2_1/c (COD 4345767).", "The magnetic order is undecided, since the lowest states are too close to rank with confidence.", "It has no gap, as the valence and conduction bands overlap, by at least 0.61 eV.", "With spin–orbit coupling it has no gap, as the valence and conduction bands overlap by at least 0.59 eV. Without it there is none, as they overlap by at least 0.61 eV. The two overlaps come from different k-points, so a change in them needn't all be the coupling's."]}, "run_times": {"relaxation_and_ground_state": ["The learned potential PET-OMat, first guess at the structure, which DFT may not use (12 atoms): 12 s on 4 vCPUs (AMD EPYC).", "r²SCAN+rVV10 single point (12 atoms, 36 k-points, spin-polarised): 22 s on 4 vCPUs (AMD EPYC).", "r²SCAN+rVV10 single point, 35 runs (light settings): from 9 s (12 atoms, 168 k-points) to 47 s (24 atoms, 100 k-points, spin-polarised) on 16 vCPUs (AMD EPYC), summing to 16 min.", "r²SCAN+rVV10 relaxation, 15 runs (spin-polarised): from 42 s (12 atoms, 336 k-points, 2 steps) to 5.5 min (24 atoms, 72 k-points, 8 steps) on 16 vCPUs (AMD EPYC), summing to 23 min.", "r²SCAN+rVV10 single point, 3 runs (12 atoms, spin-polarised, light settings): from 48 s (140 k-points) to 5.5 min (168 k-points) on 16 vCPUs (AMD EPYC), summing to 8.5 min.", "r²SCAN+rVV10 single point with band energies, 3 runs (24 atoms, 168 k-points, spin-polarised): from 51 s (bands at 19 k-points) to 2.7 min (bands at 138 k-points) on 16 vCPUs (AMD EPYC), summing to 5.1 min.", "r²SCAN+rVV10 single point with density of states (24 atoms, 42 k-points, 336-point k-mesh for the density of states, spin-polarised): 66 s on 16 vCPUs (AMD EPYC).", "r²SCAN+rVV10+SOC single point with density of states (24 atoms, 42 k-points, 336-point k-mesh for the density of states): 3.4 min on 16 vCPUs (AMD EPYC).", "r²SCAN+rVV10+SOC single point with band energies (24 atoms, 42 k-points, bands at 16 k-points): 1.9 min on 16 vCPUs (AMD EPYC).", "Together these used 16 vCPU-hours."]}}